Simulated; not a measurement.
{"formula": "BaEuMgAs2", "space_group": "Cmc2_1", "property": "Bader charges", "method": {"name": "r²SCAN+rVV10, with Bader's analysis of the density", "program": "our DFT code", "known_error": "In our tests on over 100 crystals, our DFT code's and VASP's mean charges of an element differed by 0.01 e in the median, and by about 0.3 e at most, in perchlorates, where our DFT code's match a calculation with all the electrons."}, "notes": ["Sites are numbered by element in the order of the structure's list, and are given only where an element's atoms differ by 0.05 e or more.", "A Bader charge is not an oxidation state: in a salt it's usually smaller, and in an alloy it also counts how the atoms share the space.", "Our own script averages the atoms' charges, and gives any maximum of the density on a bond between two like atoms of a non-metal or metalloid to those atoms.", "Electrons between the atoms, as in an electride, count as an atom's unless the density has a maximum there.", "The remaining notes are on the crystal's structure and ground state.", "r²SCAN can make the volume of a compound of divalent Eu 5% too small."], "caution": "The crystal's structure or ground state is in some doubt; see the notes after the results.", "values": {"mean_charges_e": {"Ba": 1.32, "Eu": 1.28, "Mg": 1.54, "As": -2.07}, "charges_of_unlike_sites_e": {"As1": -2.09, "As2": -2.04}, "mean_basin_volumes_Å3": {"Ba": 30.2, "Eu": 21.3, "Mg": 7.3, "As": 43.1}}, "structure": {"cell": {"a": 4.501, "b": 17.629, "c": 7.308}, "sites": [["Ba", "4a", 0, 0.2005, 0], ["Eu", "4a", 0, 0.0288, 0.3019], ["Mg", "4a", 0, 0.407, 0.1425], ["As", "4a", 0, 0.1634, 0.5527], ["As", "4a", 0, 0.4446, 0.5096]], "relaxed_in": "r²SCAN+rVV10", "starting_structure": "a calculated one, made by putting other elements into a structure from the Materials Project or the Crystallography Open Database and relaxing it with the learned potential PET-OMat"}, "ground_state": {"method": "r²SCAN+rVV10", "program": "our DFT code", "energy_above_hull_meV_per_atom": 0, "magnetic_order": "ferromagnetic", "kind_of_order_is_decided_in_this_method": false}, "notes_on_the_results": {"notes": ["The remaining notes are on the crystal's structure and ground state.", "The magnetic order is undecided, since the lowest states are too close to rank with confidence.", "r²SCAN puts europium's filled 4f states too high, which often closes a gap, and then makes its magnetic order unreliable. In that functional the crystal's electrons nearly fill whole bands, so the real one may well be a semiconductor.", "r²SCAN+rVV10 can choose the wrong magnetic order in a metal."]}, "run_times": {"this_property": ["Our DFT code, r²SCAN+rVV10 single point with Bader charges (10 atoms, 400 k-points, spin-polarised): 78 s on 16 vCPUs (AMD EPYC)."]}}